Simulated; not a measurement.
{"formula": "Ba2YBiO6", "space_group": "R-3", "property": "Bader charges", "method": {"name": "r²SCAN, with Bader's analysis of the density", "program": "our DFT code", "known_error": "In our tests on over 100 crystals, our DFT code's and VASP's mean charges of an element differed by 0.01 e in the median, and by about 0.3 e at most, in perchlorates, where our DFT code's match a calculation with all the electrons."}, "notes": ["A Bader charge is not an oxidation state: in a salt it's usually smaller, and in an alloy it also counts how the atoms share the space.", "Our own script averages the atoms' charges, and gives any maximum of the density on a bond between two like atoms of a non-metal or metalloid to those atoms.", "The values leave out spin–orbit coupling.", "The remaining notes are on the crystal's structure and ground state.", "The gap in r²SCAN is typically 20 to 30% too narrow, by our tests."], "values": {"mean_charges_e": {"Ba": 1.59, "Y": 2.21, "Bi": 2.61, "O": -1.33}, "mean_basin_volumes_Å3": {"Ba": 23.5, "Y": 11.9, "Bi": 12.1, "O": 14.6}}, "structure": {"cell": {"a": 6.09, "c": 14.818}, "sites": [["Ba", "6c", 0, 0, 0.2505], ["Y", "3a", 0, 0, 0], ["Bi", "3b", 0, 0, 0.5], ["O", "18f", 0.011, 0.4622, 0.2479]], "relaxed_in": "r²SCAN", "starting_structure": "a calculated one from the Alexandria database"}, "ground_state": {"method": "r²SCAN", "program": "our DFT code", "energy_above_hull_meV_per_atom": 0, "magnetic_order": "none"}, "run_times": {"this_property": ["Our DFT code, r²SCAN single point with Bader charges (10 atoms, 6×6×6 k-mesh): 14 s on 4 vCPUs (AMD EPYC)."]}}